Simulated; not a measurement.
{"formula": "Al2GeSe", "space_group": "I-42d", "property": "point defect", "of": {"defect": "Mg on Al's site"}, "method": {"name": "DD-RSH-CAM supercell at one k-point, with the atoms held where r²SCAN left them after a search in PBEsol, and corrected for its size", "program": "VASP 6.6.1, with our DFT code for the band gap and the permittivities, and pydefect 0.10.1 for the correction", "known_error": "Four deep acceptors' levels were 0.4 to 1.2 eV deeper than measured."}, "notes": ["Charges from +1 to −1 were calculated, in a supercell of 48 atoms whose images lie 10.7 Å apart. There, at one mean-value k-point, away from Γ, VASP relaxed nine defect structures with PBEsol, and then, with r²SCAN, the best at each charge that the defect held. A relaxation stops, often at its first step in the second functional, once it is predicted to gain under 4 meV more in the first or 8 meV in the second, and that gain is counted. One that runs out of steps may have up to 50 meV left. The size correction (after Kumagai and Oba) uses a static permittivity of 12.1 to 12.4 by axis.", "VASP then ran DD-RSH-CAM on four of the defect's structures and on the perfect cell, with the atoms held. Those are the states that were stable in r²SCAN or might become so, and the hybrid hasn't tested any other charge. The valence-band top is the perfect cell's highest level, moved by r²SCAN's step from its k-point to the true top, and the gap of 1.9 eV is DD-RSH-CAM's by our DFT code. DD-RSH-CAM's share of exact exchange falls from 100% at short range to 11% at long range, which is the inverse of the crystal's electronic permittivity, and is half way between at 0.4 Å.", "This Mg has no valence electron left to give once the defect's charge is −1, so at +1 the further holes are on the host's atoms. Only the nearest neighbours are listed, so longer bonds may be left out.", "The remaining notes are on the crystal's structure and ground state.", "The gap in r²SCAN is typically 20 to 30% too narrow, by our tests."], "caution": "Some of these results are doubtful; see the notes after them.", "structure": {"cell": {"a": 5.723, "c": 11.576}, "sites": [["Al", "8d", 0.2317, 0.25, 0.125], ["Ge", "4a", 0, 0, 0], ["Se", "4b", 0, 0, 0.5]], "relaxed_in": "r²SCAN", "starting_structure": "a calculated one from the Alexandria database"}, "values": {"host_band_gap_eV": 1.89, "stable_charges": [1, 0, -1], "transition_levels": [{"charges": "+1/0", "above_valence_band_eV": 0.38, "below_conduction_band_eV": 1.51}, {"charges": "0/-1", "above_valence_band_eV": 0.81, "below_conduction_band_eV": 1.08}]}, "ground_state": {"method": "r²SCAN", "program": "our DFT code", "energy_above_hull_meV_per_atom": 13, "magnetic_order": "none"}, "notes_on_the_results": {"notes": ["As the Fermi level rises through the gap, the defect's charge goes from +1 to 0, then −1. (+1/0) lies 0.38 eV above the valence-band top and 1.51 eV below the conduction-band bottom. (0/−1) lies 0.81 eV above the valence-band top and 1.08 eV below the conduction-band bottom.", "Counting from the valence-band top, the study from r²SCAN's energies, in HSE06's gap of 1.8 eV, has (+1/0) unsettled at 0.27 eV; (0/−1) at 0.75 eV. That puts (0/−1) 1.06 eV below HSE06's conduction-band bottom. That study's energy at a charge of 0 isn't plain r²SCAN's, whose self-interaction tends to spread a carrier. The trapped hole's energy is taken from its orbital, as calculated in the same structure without that carrier.", "At a charge of −1, it has 2 Ge at 2.53 Å and 2 Se at 2.62 Å, where Al had 2 Ge at 2.43 Å and 2 Se at 2.55 Å. At a charge of 0, with one unpaired electron and 62% of the atoms' spin on two Ge, it has 2 Ge at 2.57 to 2.66 Å and 2 Se at 2.60 Å, where Al had 2 Ge at 2.43 Å and 2 Se at 2.55 Å. At a charge of +1, it has 2 Ge at 2.53 to 2.94 Å and 2 Se at 2.59 to 2.67 Å, where Al had 2 Ge at 2.43 Å and 2 Se at 2.55 Å.", "With self-interaction taken out, the study in r²SCAN traps a hole 0.75 eV from the valence-band top, at a charge of 0. Methods can differ by half an eV or more on such a carrier, even on one structure."]}, "run_times": {"this_property": ["Our DFT code, r²SCAN DFPT permittivity and Born charges with their ground state (8 atoms, 75 k-points, further k-points of its own for the field's response): 28 s on 4 vCPUs (AMD EPYC).", "Our DFT code, RPA@r²SCAN dielectric matrix at one q-point with its ground state (8 atoms, 4 k-points, 791 empty bands, 150 eV screening cutoff): 18 s on 16 vCPUs (AMD EPYC).", "Our DFT code, DD-RSH-CAM single point (8 atoms, 75 k-points): 38 s on 16 vCPUs (AMD EPYC).", "Our DFT code, DD-RSH-CAM's screened stand-in single point with band energies (8 atoms, 75 k-points, bands at 6 k-points): 89 s on 16 vCPUs (AMD EPYC).", "Our DFT code, r²SCAN single point (8 atoms, 75 k-points): 6 s on 4 vCPUs (AMD EPYC).", "Our DFT code, HSE06 single point with band energies (8 atoms, 75 k-points, bands at 6 k-points): 67 s on 16 vCPUs (AMD EPYC).", "Our DFT code, r²SCAN single point with band energies (8 atoms, 5×5×5 k-mesh, bands at 4 k-points): 7 s on 4 vCPUs (AMD EPYC).", "Our DFT code, r²SCAN DFPT Γ-point phonons, permittivity and Born charges with their ground state (8 atoms, 75 k-points, further k-points of its own for the field's response): 32 s on 16 vCPUs (AMD EPYC).", "pydefect, finite-size charge corrections, 14 runs: 2 to 3 s each on 4 vCPUs, summing to 30 s.", "Its runs, timed or not, include those on the perfect crystal, and the semilocal search for the defect's structures."]}}